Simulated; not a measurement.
{"material": "amorphous Si₇₀La₂₅Mg₅ oxynitride with 51% N", "family": "silicate glasses and oxynitrides", "design": {"base": "Si", "second": "Mg", "second_percent": 5, "third": "La", "third_percent": 25, "fourth": null, "fourth_percent": 0, "nitrogen": 51}, "nominal_atomic_percent": {"La": 10.19, "Mg": 2.04, "N": 30.22, "O": 29.03, "Si": 28.52}, "method": "One cell of this glass, which learned potentials quenched from the melt and DFT then relaxed. One cell's values scatter about the glass's. Springs kept the hot anions from pairing. So fast a quench leaves more disorder than a real glass has, and the composition may really crystallise or unmix. VASP then calculated the cells in r²SCAN+rVV10 at one k-point, without spin. A cell counts as relaxed if no force is over 0.15 eV/Å. A learned potential proposes how the ions follow a strain or a field, and directions in which it slides are pinned. That can leave one cell's modulus a fifth too high. The moduli are Voigt's averages, an upper bound. Neighbours are counted within 1.32 times the cation's usual distance to its three nearest anions, and their means are over the cations. The mean bond length averages each kind of bond's median. The formation energy is from the elements' crystals and molecules, whose runs had their own cutoff and k-meshes, with no correction. The electrons' responses are plain r²SCAN's. The spectrum is of independent electrons on a finer mesh, with the empty bands raised by HSE06's shift. Tauc's line is fitted where α is 30,000 to 200,000 per cm, and no gap is given where it ends well below the cells' lowest transitions. The index is at 633 nm, from ε∞ in a finite field, with that spectrum's dispersion.", "check_against_measurements": {"summary": "Against measurements on dense films and bulk glasses of oxides and oxynitrides, this method's mean error, and its root-mean-square error in a change, were: density 1% low and 5% (45 cases); Young's modulus 18% low and 21% (29 cases); index 1% high and 3% (34 cases); dielectric constant κ 3% low and 37% (76 cases); Tauc gap 13% low and 23% (31 cases, and 1 with no value). Over amorphous materials of all sorts, they were 1% high and 2% for 50 bond lengths, and 1% high and 13% for 53 coordination numbers. No formation energy or thermal conductivity was compared.", "properties": {"density": {"bar": "met", "least_change_taken_as_resolved": "12%"}, "Young's modulus": {"bar": "missed, with an error in a change of 21% (23% among films), against a bar of 11% and 64% for predicting no change", "least_change_taken_as_resolved": "26%"}, "refractive index": {"bar": "missed, with an error in a change of 4.1% among films, against a bar of 3.5% and 19% for predicting no change", "least_change_taken_as_resolved": "7%"}, "dielectric constant κ": {"bar": "missed, with an error in a change of 37% (45% among films), against a bar of 15% and 90% for predicting no change", "least_change_taken_as_resolved": "45%"}, "Tauc gap": {"bar": "missed, with an error in a change of 23%, against a bar of 9% and 39% for predicting no change", "least_change_taken_as_resolved": "26%"}, "mean bond length": {"bar": "missed, with an error in a change of 2.7% among films, against a bar of 2% and 22% for predicting no change", "least_change_taken_as_resolved": "4%"}, "mean coordination number": {"bar": "missed, with an error in a change of 13% (15% among films), against a bar of 10% and 69% for predicting no change", "least_change_taken_as_resolved": "17%"}}}, "atoms_in_the_cell": {"La": 10, "Mg": 2, "N": 30, "O": 28, "Si": 28}, "density_g_per_cm3": 4.003, "youngs_modulus_gpa": 134.395, "mean_coordination": 4.8, "mean_bond_length_angstrom": 2.044, "formation_energy_ev_per_atom": -2.171, "static_dielectric_constant": 12.584, "refractive_index": 1.954, "tauc_gap_ev": 3.925, "bulk_modulus_gpa": 98.802, "shear_modulus_gpa": 52.775, "electronic_dielectric_constant": 3.707, "hse06_gap_between_levels_at_gamma_ev": 3.972, "failures": [], "structure_from_the_learned_potential": {"cubic_cell_side_angstrom": 10.869, "positions_angstrom": {"La": [[7.759, 2.558, 0.847], [10.186, 5.042, 2.883], [8.587, 1.966, 4.599], [4.59, 6.764, 5.309], [0.848, 9.562, 6.956], [3.401, 4.456, 8.681], [2.798, 7.714, 2.12], [5.041, 10.078, 6.844], [4.754, 0.896, 3.362], [8.196, 1.145, 8.278]], "Mg": [[5.281, 6.193, 10.654], [10.067, 4.024, 9.441]], "N": [[1.445, 1.356, 0.063], [9.257, 10.814, 3.625], [9.1, 4.558, 4.985], [1.162, 7.14, 8.572], [7.644, 4.937, 6.989], [2.666, 9.149, 9.972], [7.294, 9.084, 2.641], [4.119, 3.404, 2.965], [4.601, 9.459, 1.291], [9.627, 2.733, 7.122], [9.105, 8.341, 0.712], [0.799, 1.131, 3.04], [6.937, 8.546, 7.363], [1.24, 4.819, 10.181], [9.692, 5.938, 10.191], [3.502, 3.356, 0.189], [5.355, 9.441, 9.289], [6.556, 5.801, 4.115], [1.717, 2.989, 7.24], [0.53, 9.402, 4.576], [4.761, 8.731, 4.048], [0.312, 1.206, 5.466], [8.48, 0.202, 0.913], [1.792, 3.539, 4.508], [0.958, 7.5, 0.458], [4.13, 4.037, 6.239], [10.713, 10.114, 10.204], [8.057, 6.347, 1.723], [0.068, 7.298, 5.962], [6.044, 4.651, 1.261]], "O": [[7.101, 7.282, 10.039], [3.047, 5.896, 3.768], [5.512, 7.108, 1.971], [3.14, 8.519, 7.262], [6.138, 2.795, 7.684], [4.014, 0.638, 10.161], [5.686, 4.92, 9.123], [9.873, 1.97, 9.969], [1.44, 9.853, 1.469], [8.68, 8.59, 5.264], [0.526, 0.896, 8.222], [9.462, 10.017, 7.316], [5.512, 2.038, 1.142], [7.059, 1.026, 3.014], [9.034, 3.253, 2.547], [3.408, 5.861, 0.738], [8.066, 9.708, 9.53], [9.761, 7.541, 3.305], [1.673, 4.438, 2.065], [7.969, 3.531, 9.335], [7.387, 0.024, 6.263], [3.89, 6.733, 9.092], [3.091, 1.067, 1.72], [2.9, 0.924, 4.732], [5.123, 1.341, 5.83], [2.081, 5.535, 6.552], [10.466, 5.144, 7.54], [6.595, 3.343, 5.16]], "Si": [[1.518, 0.609, 1.638], [1.132, 9.105, 10.856], [9.293, 4.374, 6.676], [2.808, 7.872, 8.759], [2.339, 4.644, 0.56], [6.826, 8.675, 9.054], [2.42, 3.941, 6.065], [3.157, 1.676, 0.169], [5.583, 8.719, 2.525], [0.493, 6.398, 10.124], [9.086, 9.841, 10.832], [10.814, 0.01, 4.09], [8.521, 7.946, 2.266], [4.272, 9.857, 10.511], [10.201, 8.196, 4.779], [0.693, 6.317, 7.092], [1.613, 1.792, 4.436], [8.036, 10.675, 2.503], [6.521, 5.817, 2.387], [2.81, 4.323, 3.337], [7.396, 4.837, 5.204], [8.151, 9.418, 6.537], [8.512, 6.864, 0.042], [0.357, 2.057, 6.997], [5.354, 2.874, 6.18], [0.226, 0.912, 9.857], [6.862, 4.188, 8.343], [4.84, 3.487, 1.451]]}}, "structure_relaxed_by_dft": {"cubic_cell_side_angstrom": 10.865, "positions_angstrom": {"La": [[7.767, 2.529, 0.85], [10.188, 5.045, 2.911], [8.585, 1.971, 4.616], [4.568, 6.798, 5.303], [0.868, 9.583, 6.933], [3.413, 4.461, 8.672], [2.808, 7.724, 2.086], [5.058, 10.072, 6.83], [4.743, 0.871, 3.356], [8.203, 1.131, 8.288]], "Mg": [[5.287, 6.183, 10.642], [10.071, 4.004, 9.443]], "N": [[1.45, 1.352, 0.049], [9.245, 10.799, 3.66], [9.094, 4.563, 4.994], [1.168, 7.148, 8.568], [7.646, 4.939, 7.006], [2.668, 9.115, 10.007], [7.297, 9.078, 2.652], [4.097, 3.408, 2.956], [4.604, 9.474, 1.31], [9.626, 2.741, 7.118], [9.096, 8.331, 0.712], [0.788, 1.134, 3.03], [6.944, 8.559, 7.366], [1.215, 4.805, 10.163], [9.67, 5.929, 10.165], [3.488, 3.355, 0.188], [5.344, 9.42, 9.291], [6.552, 5.82, 4.127], [1.725, 2.97, 7.227], [0.544, 9.4, 4.564], [4.76, 8.771, 4.055], [0.3, 1.208, 5.459], [8.493, 0.197, 0.94], [1.768, 3.56, 4.5], [0.927, 7.485, 0.465], [4.132, 4.029, 6.244], [10.699, 10.111, 10.201], [8.047, 6.344, 1.73], [0.136, 7.271, 5.909], [6.044, 4.646, 1.261]], "O": [[7.089, 7.277, 10.04], [3.024, 5.916, 3.755], [5.494, 7.109, 1.988], [3.123, 8.579, 7.276], [6.146, 2.788, 7.675], [4.002, 0.625, 10.141], [5.684, 4.901, 9.134], [9.862, 1.965, 9.975], [1.418, 9.849, 1.472], [8.708, 8.553, 5.286], [0.52, 0.896, 8.217], [9.477, 10.0, 7.331], [5.494, 2.025, 1.132], [7.06, 1.033, 3.026], [9.057, 3.253, 2.537], [3.401, 5.872, 0.687], [8.048, 9.712, 9.544], [9.775, 7.539, 3.297], [1.661, 4.477, 2.049], [7.967, 3.511, 9.345], [7.418, 0.029, 6.249], [3.91, 6.739, 9.036], [3.084, 1.048, 1.714], [2.887, 0.937, 4.722], [5.122, 1.331, 5.828], [2.099, 5.523, 6.574], [10.474, 5.154, 7.536], [6.588, 3.352, 5.149]], "Si": [[1.502, 0.614, 1.628], [1.111, 9.09, 10.854], [9.294, 4.382, 6.681], [2.809, 7.879, 8.761], [2.329, 4.646, 0.536], [6.82, 8.667, 9.056], [2.423, 3.932, 6.058], [3.166, 1.672, 0.17], [5.588, 8.722, 2.534], [0.473, 6.392, 10.114], [9.079, 9.835, 10.841], [10.812, 0.01, 4.085], [8.519, 7.935, 2.267], [4.271, 9.846, 10.516], [10.227, 8.187, 4.771], [0.713, 6.321, 7.089], [1.598, 1.807, 4.422], [8.038, 10.669, 2.526], [6.51, 5.811, 2.397], [2.793, 4.336, 3.327], [7.393, 4.853, 5.216], [8.167, 9.413, 6.538], [8.505, 6.853, 0.047], [0.352, 2.059, 6.991], [5.358, 2.868, 6.173], [0.223, 0.906, 9.853], [6.866, 4.177, 8.349], [4.836, 3.485, 1.451]]}}, "run_times": ["melt and quench on the learned potential PET-MAD-S 1.6 (with VASP's single points, to correct its pressure), 6 runs (98 to 103 atoms): 5,868 to 7,700 s each on 4 vCPUs (AMD EPYC).", "r²SCAN+rVV10 relaxation in VASP, 6 runs (98 to 103 atoms): 368 to 2,265 s each on 16 vCPUs (AMD EPYC, Intel Xeon).", "r²SCAN response to a field in VASP, 4 runs (98 to 103 atoms): 1,057 to 2,800 s each on 16 vCPUs (AMD EPYC).", "r²SCAN+rVV10 force constants in VASP, 4 runs (98 to 103 atoms): 508 to 730 s each on 16 vCPUs (AMD EPYC, Intel Xeon).", "r²SCAN+rVV10 elastic constants in VASP, 6 runs (98 to 103 atoms): 832 to 1,467 s each on 16 vCPUs (AMD EPYC, Intel Xeon).", "HSE06 levels in VASP, 4 runs (98 to 103 atoms): 196 to 281 s each on 16 vCPUs (AMD EPYC).", "r²SCAN optical spectrum in VASP, 4 runs (98 to 103 atoms): 460 to 1,094 s each on 16 vCPUs (AMD EPYC, Intel Xeon)."]}